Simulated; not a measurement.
{"title": "Diffusion of Ta through ZrB₂, by Zr vacancies", "series": ["Guests in ZrB₂, on the Zr site", "Ta in conducting borides, oxides and phosphides, on a metal's site"], "method": "Plane-wave PAW DFT in our DFT code, in a neutral periodic cell of the ideal crystal, of fixed size, at 0 K, with no zero-point energy or spin–orbit coupling. The learned potential PET-OMat-S 1.0 proposed starting structures, and gives none of the values. r²SCAN relaxed them with quicker settings: a 2×2×2 k-mesh, a smearing of 0.2 eV, coarser grids, larger cores for a host's late metals, and plane waves that fade out around 390 eV. r²SCAN's energies are single points at those structures, on a 5×5×5 mesh (interpolated from a coarser one) with that cutoff at 390 eV and a search for lower electronic and magnetic states, and are extrapolated from a smearing of 0.1 eV to none. PBEsol, RPBE and optB86b-vdW gave single points on the coarse mesh, with spin only where r²SCAN has moments and with those structures stretched to each one's own lattice, and take r²SCAN's correction for the mesh. Tantalum has 13 valence electrons.", "search": "The potential found 6 forms and tried 21 paths between them. r²SCAN then made 7 relaxations, screened the saddles that could matter by single points, and made 3 climbing-image elastic bands, from bent starts. No saddle's vibrations were calculated. The search allows one vacancy, within 5.8 Å of the guest, and at most one host atom on a wrong site, so it leaves out clusters of vacancies. This is diffusion through the perfect lattice, while in a real film grain boundaries are often much faster.", "definitions": "The migration barrier is the highest saddle of the lowest path found on which the guest can travel without end, over the defect's lowest form. The pair has to travel as a whole, so the vacancy must also get round the guest, or leave it and come back. A binding energy is positive where the two attract. The activation energies are the highest saddle over the lone guest on its site, with and without the cost of making the vacancy, and hold at low temperature while few guests are paired. But where a vacancy costs less than the binding energy, most guests on these sites are paired in equilibrium, so the one with equilibrium vacancies counts from the pair, and equals the migration barrier. Clusters aren't allowed for. A guest that prefers another sort of site has to pay that difference too. A removed host atom goes to a reservoir at either of two limits. Each is where the host meets that pure element (hexagonal close-packed Zr; α-rhombohedral B) or, if that comes first, where the other element's vacancies cost nothing. Each method has its own limits, which are named as in r²SCAN. These are outer bounds, which ignore antisites, the host's other compounds and any that the guest would form. A relaxation volume is by how much the defect would swell the crystal at a fixed shape (which the bulk modulus also assumes), and directions are on the conventional cell's three axes.", "known_errors": "Against measurements, the main method's activation energies with equilibrium vacancies, taken at a pure element's chemical potential or midway between the two and not at these records' narrower limits, were 51% off on average (2.25 eV, and at worst 101% too high, for Mo in MoSi₂) for 10 cases in TiC, ZrC, NbC, NiAl, MoSi₂, TiSi₂, CoSi₂ and TiN, and 9 were too high. That misses our mark for the values. The other functionals erred alike. The cell's size and the search's limits explain a part. The rest, which wasn't tested, is probably that real samples are off stoichiometry, and diffuse by clusters of defects or along boundaries. So diffusion in a real film may be many decades faster. The barrier wasn't checked apart from the other terms. In tests, a final mesh 1.6 times as dense moved 9 barriers by 0.01 eV on average (0.4% of their size, and 0.03 eV at most), and 21 vacancies' formation energies by 0.03 eV on average (1.4% of their size, and 0.13 eV at most). Cells of twice the size moved 14 barriers by 0.09 eV on average (3.0% of their size, and 0.39 eV at most), and 12 vacancies' formation energies by 0.07 eV on average (2.3% of their size, and 0.29 eV at most). VASP in our DFT code's place moved 7 barriers by 0.01 eV on average (0.3% of their size, and 0.02 eV at most), and 4 vacancies' formation energies by 0.01 eV on average (0.3% of their size, and 0.02 eV at most). The search can miss a lower path or form. Of 53 routes that a test searched again, twice as hard and with other potentials, 4 ended with a saddle or a resting form over 0.1 eV lower, and 2 with one that much higher, by up to 23% of the barrier. Binding energies are less sure in proportion. The denser mesh moved 7 of them by 0.03 eV on average (9% of their size, and 0.06 eV at most), and the larger cells moved 10 by 0.04 eV (10%, and 0.14 eV at most).", "host": {"name": "ZrB₂", "structure": "AlB₂ type", "space_group": "P6/mmm (191)", "r²SCAN lattice constants, Å": [3.168, 3.168, 3.551], "r²SCAN bulk modulus, GPa": 243, "supercell": "192 sites, at least 12.67 Å from their images", "formation energy, eV per atom": {"r²SCAN": -1.07, "PBEsol": -1.08, "RPBE": -1.0, "optB86b-vdW": -1.05}, "r²SCAN mean Bader charges, e": {"Zr": 1.65, "B": -0.83}, "r²SCAN chemical potentials, in eV from the pure elements'": {"Zr-rich": {"Zr": 0.0, "B": -1.6}, "B-rich": {"Zr": -3.2, "B": 0.0}}}, "values": {"migration barrier, eV": {"r²SCAN": 6.94, "PBEsol": 7.12, "RPBE": 6.74, "optB86b-vdW": 6.86}, "vacancy's formation energy, eV": {"against pure Zr": {"r²SCAN": 5.22, "PBEsol": 5.71, "RPBE": 5.01, "optB86b-vdW": 5.39}, "Zr-rich": {"r²SCAN": 5.22, "PBEsol": 5.71, "RPBE": 5.01, "optB86b-vdW": 5.39}, "B-rich": {"r²SCAN": 2.02, "PBEsol": 2.47, "RPBE": 2.02, "optB86b-vdW": 2.24}}, "activation energy with equilibrium vacancies, eV": {"Zr-rich": {"r²SCAN": 11.79, "PBEsol": 12.46, "RPBE": 11.39, "optB86b-vdW": 11.9}, "B-rich": {"r²SCAN": 8.59, "PBEsol": 9.22, "RPBE": 8.4, "optB86b-vdW": 8.74}}, "binding energy of the lowest pair, eV": {"r²SCAN": 0.37, "PBEsol": 0.37, "RPBE": 0.36, "optB86b-vdW": 0.36}, "activation energy at a fixed concentration of vacancies, eV": {"r²SCAN": 6.57, "PBEsol": 6.75, "RPBE": 6.38, "optB86b-vdW": 6.5}, "r²SCAN binding energy of a pair 5.49 Å apart, partly with the quicker settings, eV": 0.15, "the path's highest hop that moves the guest": {"in which": "the guest moves 3.09 Å", "its top over the lowest pair, eV": {"r²SCAN": 6.94, "PBEsol": 7.12, "RPBE": 6.74, "optB86b-vdW": 6.86}}, "directions": "That barrier is for travel within the (0 0 1) plane or any equivalent. A vacancy that goes further than 5.8 Å from the guest wasn't tried, and might open more directions at that barrier.", "migration barrier in all three dimensions (an upper bound), eV": {"r²SCAN": 8.38, "PBEsol": 8.57, "RPBE": 8.01, "optB86b-vdW": 8.36}, "agreement": "r²SCAN, PBEsol, RPBE and optB86b-vdW put the migration barrier from 6.74 to 7.12 eV, a spread of 5% of r²SCAN's value."}, "rates": {"about": "Each is log₁₀ of a rate in s⁻¹, as ν exp(−E/kT) with that functional's energy. ν is 4.4 THz, the frequency in a sine-shaped well of the limiting hop's r²SCAN height, length and mass. That leaves out the entropy and the number of equivalent hops, which can add two or more decades, and an error of 0.1 eV is 0.75 decades at 400 °C.", "one pair's passages over the highest saddle": {"100 °C": {"r²SCAN": -81.0, "PBEsol": -83.5, "RPBE": -78.4, "optB86b-vdW": -80.1}, "400 °C": {"r²SCAN": -39.3, "PBEsol": -40.7, "RPBE": -37.8, "optB86b-vdW": -38.8}, "800 °C": {"r²SCAN": -19.9, "PBEsol": -20.8, "RPBE": -19.0, "optB86b-vdW": -19.6}}}, "the lowest form, in r²SCAN": {"form": "The guest is on a site of Zr, 0.02 Å from its centre. Empty site: Zr (3.6 Å from the guest).", "guest's nearest atoms' distances, Å": {"B": [2.51, 2.51, 2.51, 2.51, 2.51, 2.51, 2.53, 2.53, 2.53, 2.53, 2.53, 2.53], "Zr": [3.15, 3.15, 3.15, 3.15, 3.16, 3.16]}, "guest's Bader charge, e": 1.47, "guest's Bader volume, Å³": 12.8, "guest's moment, μB": 0.0, "relaxation volume, Å³": -8.0, "atoms around the guest (x y z from it, Å)": "B 0.00 -1.81 1.73; B -1.57 -0.91 1.73; B 1.57 0.91 1.73; B 0.00 1.82 1.73; B 1.57 -0.91 1.74; B -1.57 0.91 1.74; B -1.54 0.89 -1.79; B 1.54 -0.89 -1.79; B 1.54 0.89 -1.79; B -1.54 -0.89 -1.79; B 0.00 1.78 -1.79; B 0.00 -1.78 -1.79; Zr 3.15 0.00 -0.02; Zr 1.58 -2.73 -0.02; Zr -1.58 2.73 -0.02; Zr -3.15 0.00 -0.02; Zr 1.58 2.73 -0.02; Zr -1.58 -2.73 -0.02"}, "the highest saddle, in r²SCAN": {"on a hop in which": "the guest moves 3.09 Å", "guest's nearest atoms' distances, Å": {"B": [2.19, 2.2, 2.21, 2.21], "Zr": [2.76, 2.8]}, "guest's Bader charge, e": 1.36, "guest's Bader volume, Å³": 15.2, "guest's moment, μB": 0.0, "relaxation volume, Å³": 0.1, "atoms around the guest (x y z from it, Å)": "B 0.80 0.46 -1.99; B 0.80 0.46 1.99; B -0.86 -0.50 -1.97; B -0.86 -0.49 1.97; Zr 2.39 1.38 0.00; Zr -2.42 -1.40 0.00; B 2.30 -0.48 -1.76; B 2.30 -0.48 1.76; B 0.73 2.23 -1.76; B 0.73 2.23 1.77; B -2.36 0.45 -1.77; B -0.79 -2.27 -1.77; B -2.36 0.45 1.77; B -0.79 -2.27 1.77"}, "path": {"about": "Energies here are r²SCAN's with the quicker settings, over form A, which is the lowest with the final ones. These hops can be repeated without end, and each round advances the guest by 1.58 Å along [1 0 0] on average.", "forms": {"A": {"energy, eV": 0.0, "form": "The guest is on a site of Zr, 0.02 Å from its centre. Empty site: Zr (3.6 Å from the guest)."}, "B": {"energy, eV": 0.04, "form": "The guest is on a site of Zr, 0.04 Å from its centre. Empty site: Zr (3.1 Å from the guest)."}, "C": {"energy, eV": 0.22, "form": "The guest is on a site of Zr, 0.01 Å from its centre. Empty site: Zr (5.5 Å from the guest)."}}, "hops": [{"from": "B", "to": "C", "in which": "an atom of Zr moves 3.09 Å", "top, eV": 6.29}, {"from": "C", "to": "B", "in which": "an atom of Zr moves 3.09 Å", "top, eV": 6.29}, {"from": "B", "to": "B", "in which": "the guest moves 3.09 Å", "top, eV": 6.87}]}, "run_times": ["r²SCAN relaxation of the perfect supercell, in our DFT code (192 atoms): 78 s on 16 vCPUs (AMD EPYC).", "r²SCAN single points at the full cutoff, on the fine mesh with a search for lower electronic states, and on the coarse mesh, in our DFT code, 7 runs (191 to 192 atoms): 706 to 1,811 s each on 16 vCPUs (AMD EPYC, Intel Xeon).", "single points in PBEsol, RPBE, optB86b-vdW, in our DFT code, 4 runs (191 to 192 atoms): 255 to 2,632 s each on 8 vCPUs (AMD EPYC, Intel Xeon).", "relaxations of a reference crystal or molecule in each functional, in our DFT code, 8 runs (1 to 36 atoms): 5 to 49 s each on 8 vCPUs (AMD EPYC).", "a search for forms and paths with the learned potential PET-OMat-S 1.0, which only proposes structures (191 atoms): 985 s on 8 vCPUs (AMD EPYC).", "a stretch of the search for the lowest path, which is many r²SCAN relaxations and elastic bands, in our DFT code, 2 runs (191 atoms): 106 to 3,466 s each on 16 vCPUs (AMD EPYC, Intel Xeon).", "a search for single sites' forms with the learned potential PET-OMat-S 1.0, which only proposes structures, 2 runs (191 to 192 atoms): 196 to 496 s each on 4 vCPUs (AMD EPYC, Intel Xeon).", "r²SCAN relaxations of one site, in our DFT code, 2 runs (191 to 192 atoms): 77 to 475 s each on 8 vCPUs (AMD EPYC, Intel Xeon)."]}